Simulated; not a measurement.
{"step": "H in the O vacancy → the vacancy + H on a nearby anion, in a cell of charge +1", "site": "a vacancy of O", "place": "4.6 Å into the amorphous Hf₀.₅Zr₀.₅O₂ from interface 2, the first interface of SiO₂ with Hf₀.₅Zr₀.₅O₂", "stack": "Hf₀.₅Zr₀.₅O₂/SiO₂ on Si(001)", "series": ["the step H in the O vacancy → the vacancy + H on a nearby anion, in a cell of charge +1, at the O vacancy of amorphous Hf₀.₅Zr₀.₅O₂ in a stack of Hf₀.₅Zr₀.₅O₂/SiO₂ on Si(001), by its depth at interface 2, the first interface of SiO₂ with Hf₀.₅Zr₀.₅O₂", "H in the O vacancy → the vacancy + H on a nearby anion, in a cell of charge +1, at the vacancy that O270 leaves in a stack of HfO₂/SiO₂ on Si(001), and in stacks of the same bonding, by the high-κ layer's share of Zr"], "model": "The clean cell has 289 atoms and is 10.9 × 10.9 Å in the plane. It repeats 16 Å of Si, 6 Å of amorphous SiO₂, 10 Å of amorphous Hf₀.₅Zr₀.₅O₂ and 6 Å of amorphous SiO₂, with no vacuum. The cell is a periodic stack of 16 Å of Si(001), at its own r²SCAN lattice in the plane, and 10 Å of amorphous Hf₀.₅Zr₀.₅O₂, of about 7.5 g/cm³, with 6 Å of amorphous SiO₂ between them on each side. The channel's two faces have 24 Si–O and 4 Si–H bonds, and 2 Si–Si between their own atoms. The film has just enough oxygen to close every shell. The learned potentials NEP89 and PET-MAD melted the film and cooled it over about 160 ps, with restraints that kept the faces' chosen bonds, the layers and a small dipole, and kept it from crystallising. It was chosen from several such quenches for a clean gap and a weak field in the channel, in r²SCAN, as HfO₂/SiO₂ on Si(001), whose elements were then changed. r²SCAN made and undid 12 defects in it, to let it settle, and relaxed its atoms and its period. A real interface has many local structures, and this is only one model.", "method": "Plane-wave PAW DFT in our DFT code, with waves that fade out about a cutoff of 510 eV and end at 561, the one k-point (¼, ¼, ¼) and 0.01 eV of Gaussian smearing. A model of springs sketched routes for this step, with its possible partners and the sides from which they meet. A learned potential followed those, and proposed 4 routes. The meta-GGA r²SCAN took a single point at each one's top, and relaxed the ends of each, with all atoms free in a fixed lattice. It ran a climbing-image nudged elastic band of five inner images on 2 of them, and the one with about the lowest top is given, with a preference for the named bonds and for low ends. The screened hybrid HSE06 then relaxed that route's ends and band again. The values in the double range-separated hybrid HISS are single points on HSE06's structures. A charge's periodic images are removed by this study's own solution of Komsa and Pasquarello's model for layered dielectrics. A band edge is the bulk's in the same functional, lined up by the potential in its layer. Every functional's start, top and end were solved with a search for lower electronic states. This is one step at one site of one model, and another mechanism can be lower. The energies have no vibrations, tunnelling or temperature.", "known_errors": "Against 10 measured activation energies of H₂'s reaction with dangling bonds and of the H's loss, with zero-point terms, HSE06 was 0.35 eV off on average (16% of their size). That missed our marks, but beat predicting no change between like cases. The others' mean misses were: HISS 0.36 eV (17%), r²SCAN 0.39 eV (18%). At the Si and Ge of a channel, its barriers counted from H₂ in the gas were on average 0.33 eV too low (21%), and its energies to free an H atom 0.48 eV too high (18%). Some of the measured barriers count from H₂ dissolved in the oxide, which could move that first error by 0.1 eV (6%) either way. Those are all in Si, SiGe, SiC or SiO₂, and no other material's, passivant's or step's energy was checked. In 162 cases drawn at random, a wider search from another seed found a top over 0.1 eV lower in r²SCAN for 11, by up to 1.05 eV (65% of its barrier). In 124 cases, VASP's r²SCAN barrier on the same structures differed by 0.01 eV on average (0.9%).", "notes": ["In HSE06 and r²SCAN the program warned that an end may lie above its minimum, which would make the barrier from it too low.", "In HSE06 the path passes a well of at least 0.35 eV, so it is more than one step, and only one of its tops was climbed.", "In HSE06 the path dips at least 0.31 eV under its start on that side of the top, so the barrier from that dip is higher.", "In r²SCAN another route's start, with the reactants placed otherwise, lies 0.12 eV under this one's, so the barrier from there is that much higher.", "The two paths differ in whether O121–Hf253, Hf141–O244, O273–Zr274, O273–Zr283, O125–Hf253, Hf126–O267, Zr174–O244, Hf182–O273, O195–Zr260, O244–Hf253 and Hf150–O261 change, so some of the functionals' spread may come from that.", "HSE06's end relaxed to another structure than r²SCAN's, with an atom over 0.7 Å away, so their reaction energies and the barriers from there can't be compared."], "conventions": "The reaction energy is the end's less the start's. Each is this route's own local minimum, with the reactants or the products side by side, and their lowest form can lie well under it. Atoms keep their numbers in the clean stack, but for added ones and the site's own H, which follow those, and z runs across the layers. Each near atom is given in one periodic image, so a bond may cross the cell's edge. An IAO charge is an atom's charge in our DFT code's intrinsic atomic orbitals. This thin cell's gap is wider than the bulk's, so it can hold a carrier on atoms that it would leave in a thick layer.", "bonds_in_HSE06": {"broken": ["O121–Hf253", "O125–Zr208", "Hf141–O244", "Zr174–O279", "Zr174–H290", "Hf239–O273", "Hf268–H290", "O273–Zr274", "O273–Zr283"], "formed": ["O121–Hf239", "O125–Hf253", "O125–H290", "Hf126–O267", "Zr174–O244", "Zr174–O273", "Hf182–O273", "O195–Zr260", "O244–Hf253"]}, "barrier_eV": {"HSE06": 1.5, "HISS": 1.68, "r²SCAN": 1.89}, "reverse_barrier_eV": {"HSE06": 0.61, "HISS": 0.73, "r²SCAN": 0.31}, "reaction_energy_eV": {"HSE06": 0.88, "HISS": 0.95, "r²SCAN": 1.58}, "agreement_of_the_functionals": "The hybrids' path and the others' join different structures, so their values can't be compared.", "paths": {"HSE06": {"distance_along_it_angstrom": [0.0, 1.52, 3.08, 4.55, 6.03, 7.29, 8.56], "uncorrected_energy_eV": [0.0, -0.02, -0.05, 0.05, -0.31, 1.54, 0.91], "lengths_angstrom": {"O121–Hf239": [3.02, 2.54, 2.51, 2.23, 2.23, 2.24, 2.21], "O121–Hf253": [2.15, 2.33, 2.37, 3.01, 3.03, 2.98, 3.03], "O125–Zr208": [2.18, 2.26, 3.32, 3.64, 4.15, 4.14, 4.14], "O125–Hf253": [4.86, 4.61, 3.66, 3.06, 2.27, 2.37, 2.41], "O125–H290": [2.63, 2.48, 2.31, 2.29, 2.41, 1.24, 0.97], "Hf126–O267": [3.06, 2.99, 2.89, 2.81, 2.68, 2.74, 2.72], "Hf141–O244": [2.27, 2.23, 2.29, 2.86, 3.12, 3.16, 3.21], "Zr174–O244": [3.77, 3.9, 3.61, 2.93, 2.33, 2.35, 2.33], "Zr174–O273": [3.38, 2.33, 2.13, 2.02, 1.96, 1.99, 2.01], "Zr174–O279": [2.22, 2.38, 2.9, 3.24, 3.34, 3.23, 3.27], "Zr174–H290": [2.01, 2.08, 2.07, 2.02, 1.95, 2.05, 2.83], "Hf182–O273": [3.32, 3.14, 3.01, 2.85, 2.35, 2.31, 2.29], "O195–Zr260": [3.58, 3.53, 3.34, 2.95, 2.45, 2.6, 2.49], "Hf239–O273": [2.47, 3.48, 3.81, 4.03, 4.26, 4.27, 4.31], "O244–Hf253": [3.12, 3.11, 3.05, 2.49, 2.72, 2.77, 2.6], "Hf268–H290": [2.05, 2.05, 2.0, 2.0, 2.0, 2.43, 3.33], "O273–Zr274": [2.15, 2.25, 2.55, 2.72, 3.15, 3.18, 3.22], "O273–Zr283": [2.08, 2.09, 2.26, 2.68, 3.52, 3.57, 3.65]}}, "r²SCAN": {"distance_along_it_angstrom": [0.0, 1.04, 1.99, 2.97, 4.21, 4.97, 5.68], "uncorrected_energy_eV": [0.0, 0.07, 0.04, -0.03, 1.89, 1.64, 1.57], "lengths_angstrom": {"O121–Hf239": [3.05, 2.69, 2.48, 2.45, 2.47, 2.46, 2.4], "O125–Zr208": [2.19, 2.25, 2.71, 3.32, 3.4, 3.38, 3.52], "O125–H290": [2.62, 2.52, 2.4, 2.32, 1.15, 0.97, 0.97], "Hf150–O261": [3.16, 3.19, 3.1, 2.94, 2.96, 2.86, 2.81], "Zr174–O273": [3.36, 2.71, 2.27, 2.14, 2.15, 2.2, 2.19], "Zr174–O279": [2.23, 2.3, 2.58, 2.96, 2.88, 2.96, 3.05], "Zr174–H290": [2.01, 2.05, 2.06, 2.07, 2.09, 2.61, 2.75], "Hf239–O273": [2.45, 3.12, 3.57, 3.82, 3.84, 3.86, 3.93], "Hf268–H290": [2.03, 2.04, 1.99, 1.99, 2.56, 2.96, 3.47]}}}, "hydrogen's_vibrations_in_r²SCAN": {"moving_atoms_with_all_others_held": ["H290"], "harmonic_modes_per_cm": {"start": [714, 787, 1589], "top": ["1027i", 768, 1549], "end": [498, 746, 3616]}, "zero_point_energy_to_add_eV": {"barrier": {"H": -0.048, "D": -0.034}, "reverse_barrier": {"H": -0.158, "D": -0.111}, "reaction_energy": {"H": 0.11, "D": 0.078}}}, "rates": {"about": "Estimates as (kT/h) exp(−barrier/kT), with any zero-point term above, and with no entropy or tunnelling. They are for atoms that already lie as at that end, so the supply of a reactant isn't in them. A barrier under 0.15 eV has none, nor has a path with no top between its ends, or an end that is held or that lies over a dip. The isotope ratio is from the harmonic partition functions of the modes above. An error of 0.1 eV is a factor of 18 at 125 °C, and of 6 at 400 °C.", "forward at 125 °C": {"log10_per_second": {"r²SCAN": -10.4}, "rate_over_that_with_D_for_every_moving_H": 1.7}, "forward at 400 °C": {"log10_per_second": {"r²SCAN": -0.6}, "rate_over_that_with_D_for_every_moving_H": 1.5}, "reverse at 125 °C": {"log10_per_second": {"HSE06": 7.2, "HISS": 5.7, "r²SCAN": 11.0}, "rate_over_that_with_D_for_every_moving_H": 4.4}, "reverse at 400 °C": {"log10_per_second": {"HSE06": 9.8, "HISS": 8.9, "r²SCAN": 12.0}, "rate_over_that_with_D_for_every_moving_H": 2.6}}, "electrons_in_HSE06": {"gap of Si, eV": 1.13, "start": {"iao_charges": {"H290": -0.33, "Zr174": 1.55, "Hf268": 1.48, "Hf123": 1.56, "O125": -0.78}, "localised orbitals over the valence edge of Si": [{"eV": 1.75, "spin": "both", "filling": 0.0, "largest_shares": {"Zr174": 0.21, "Zr283": 0.12, "Zr274": 0.11, "O279": 0.06}}]}, "top": {"iao_charges": {"H290": 0.16, "Zr174": 1.35, "Hf268": 1.35, "Hf123": 1.42, "O125": -0.77}, "localised orbitals over the valence edge of Si": [{"eV": -0.62, "spin": "both", "filling": 1.0, "largest_shares": {"H290": 0.28, "Zr174": 0.17, "O125": 0.12, "Hf268": 0.1}}]}, "end": {"iao_charges": {"H290": 0.4, "Zr174": 1.29, "Hf268": 1.31, "Hf123": 1.35, "O125": -0.76}, "localised orbitals over the valence edge of Si": [{"eV": -0.01, "spin": "both", "filling": 1.0, "largest_shares": {"Zr174": 0.32, "Hf268": 0.2, "Hf123": 0.14, "O193": 0.05}}]}}, "ends_in_HSE06": {"start": [{"atom": "H290", "bonds_angstrom": {"Zr174": 2.006, "Hf268": 2.051}, "bond_angles_degrees": [151.5]}, {"atom": "Zr174", "bonds_angstrom": {"O125": 2.003, "H290": 2.006, "O193": 2.029, "O172": 2.034, "O279": 2.217, "O263": 2.285}}, {"atom": "Hf268", "bonds_angstrom": {"O244": 2.038, "O197": 2.045, "H290": 2.051, "O261": 2.089, "O281": 2.141, "O212": 2.159, "O149": 2.212}}, {"atom": "Hf123", "bonds_angstrom": {"O265": 2.023, "O261": 2.033, "O142": 2.1, "O218": 2.143, "O193": 2.156, "O247": 2.179}}, {"atom": "O125", "bonds_angstrom": {"Zr174": 2.003, "Hf182": 2.15, "Zr208": 2.176}, "bond_angles_degrees": [102.5, 112.9, 127.5]}], "end": [{"atom": "H290", "bonds_angstrom": {"O125": 0.965}}, {"atom": "Zr174", "bonds_angstrom": {"O273": 2.011, "O172": 2.057, "O193": 2.144, "O244": 2.332, "O125": 2.449, "O263": 2.49}}, {"atom": "Hf268", "bonds_angstrom": {"O197": 2.073, "O244": 2.098, "O212": 2.107, "O281": 2.111, "O261": 2.122, "O149": 2.338}}, {"atom": "Hf123", "bonds_angstrom": {"O261": 2.022, "O265": 2.027, "O193": 2.129, "O142": 2.157, "O218": 2.272, "O247": 2.351}}, {"atom": "O125", "bonds_angstrom": {"H290": 0.965, "Hf182": 2.121, "Hf253": 2.407, "Zr174": 2.449}, "bond_angles_degrees": [92.5, 103.1, 109.4, 110.5, 117.6, 120.9]}]}, "near_atoms_in_HSE06_angstrom": {"start": {"H290": [-0.21, 0.29, 1.24], "O125": [-2.41, 0.08, -0.18], "Zr174": [-2.12, 0.66, 1.72], "O197": [1.89, 0.5, -0.38], "Hf268": [1.8, 0.34, 1.66], "O265": [0.1, -2.65, -0.3], "O244": [1.27, 2.29, 1.93], "O273": [-4.95, 1.16, -0.07], "Hf123": [-0.35, -2.56, 1.67], "Hf253": [1.78, 2.34, -1.15], "Hf182": [-2.04, 1.65, -1.6], "O193": [-1.87, -1.23, 2.42], "O261": [1.19, -1.49, 2.46], "O263": [-2.11, 2.51, 0.39], "O252": [-0.77, -1.55, -3.11], "Zr216": [2.95, -0.88, -2.02], "O195": [-0.23, 2.79, -1.11], "O277": [-2.74, -2.5, -1.04], "O163": [1.74, -1.14, -3.54], "O286": [-3.13, 0.12, -2.53], "O172": [-1.42, 1.99, 3.09], "O281": [2.03, 0.38, 3.79], "Zr208": [-4.17, -0.9, -1.01], "O164": [-1.56, 2.02, -3.48], "O121": [2.44, 1.08, -2.77], "O215": [-3.76, 2.7, -1.61], "O279": [-3.96, 1.8, 2.18], "O128": [-4.88, -1.28, 0.93], "Zr274": [-4.14, 3.07, 0.49], "Hf141": [3.17, 3.52, 2.06], "O137": [-3.27, 0.32, 4.28], "Zr283": [5.21, 0.43, 1.74], "Zr148": [-3.04, 2.79, 4.11], "Hf239": [5.34, 1.83, -2.37], "Zr260": [1.11, 5.27, -3.32], "Hf126": [-5.02, 0.26, 5.36], "O267": [-4.34, 1.96, 7.81]}, "top, those over 0.1 Å from the start": {"H290": [0.0, 0.0, 0.0], "O125": [-0.33, 0.91, -0.77], "Zr174": [-1.4, 0.77, 1.28], "O197": [2.18, 0.48, -0.39], "Hf268": [1.81, 0.16, 1.61], "O265": [0.16, -2.54, -0.33], "O244": [0.65, 1.88, 1.64], "O273": [-2.84, 0.35, -0.02], "Hf123": [-0.36, -2.43, 1.61], "Hf253": [1.54, 2.36, -0.94], "Hf182": [-1.99, 1.69, -1.7], "O193": [-1.78, -1.05, 2.37], "O261": [1.24, -1.61, 2.55], "O263": [-2.07, 2.75, 0.16], "O252": [-0.77, -1.67, -3.13], "Zr216": [3.06, -0.79, -1.91], "O195": [-0.18, 3.43, -1.38], "O277": [-2.69, -2.45, -0.93], "O163": [1.65, -1.19, -3.17], "O286": [-2.84, 0.0, -2.5], "O172": [-1.62, 1.98, 2.94], "Zr208": [-4.06, -0.89, -1.03], "O164": [-1.5, 2.05, -3.58], "O121": [3.02, 0.94, -3.09], "O215": [-4.14, 2.36, -1.44], "O279": [-4.3, 1.97, 2.01], "O128": [-4.99, -1.05, 0.92], "Zr274": [-4.11, 3.23, 0.44], "Hf141": [3.29, 3.54, 2.15], "O137": [-3.34, 0.46, 4.34], "Zr283": [5.18, 0.43, 2.11], "Zr148": [-3.14, 2.77, 4.03], "Hf239": [4.99, 1.88, -2.57], "Zr260": [0.92, 5.02, -3.12], "Hf126": [-4.98, 0.33, 5.51], "O267": [-4.41, 1.88, 7.7]}, "end, those over 0.1 Å from the start": {"H290": [-0.06, 0.03, -1.15], "O125": [-0.35, 0.93, -0.95], "Zr174": [-1.36, 0.7, 1.27], "O197": [2.12, 0.45, -0.39], "Hf268": [1.77, 0.12, 1.62], "O265": [0.16, -2.49, -0.31], "O244": [0.64, 1.89, 1.52], "O273": [-2.8, 0.33, -0.08], "Hf123": [-0.35, -2.41, 1.65], "Hf253": [1.57, 2.38, -0.87], "Hf182": [-2.14, 1.71, -1.78], "O193": [-1.85, -1.08, 2.36], "O261": [1.29, -1.7, 2.61], "O263": [-2.06, 2.76, 0.06], "Zr216": [3.07, -0.79, -1.88], "O195": [-0.07, 3.51, -1.35], "O277": [-2.7, -2.45, -0.92], "O163": [1.62, -1.18, -3.1], "O286": [-2.9, 0.0, -2.55], "O172": [-1.6, 1.93, 2.9], "O281": [1.97, 0.41, 3.71], "O164": [-1.57, 2.07, -3.62], "O121": [3.02, 0.93, -3.09], "O215": [-4.17, 2.36, -1.46], "O279": [-4.28, 1.96, 2.01], "O128": [-4.99, -1.03, 0.91], "Zr274": [-4.09, 3.23, 0.46], "Hf141": [3.31, 3.55, 2.17], "O137": [-3.31, 0.48, 4.38], "Zr283": [5.16, 0.44, 2.1], "Zr148": [-3.11, 2.75, 4.02], "Hf239": [4.95, 1.88, -2.58], "Zr260": [0.92, 5.0, -3.07], "Hf126": [-4.97, 0.34, 5.52], "O267": [-4.4, 1.87, 7.69]}}, "other_routes_in_r²SCAN": ["Its top lies 0.21 eV over the given one's."], "run_times": ["r²SCAN relaxation in our DFT code (289 atoms): 153 s on 16 vCPUs (AMD EPYC).", "r²SCAN single point with a search for lower states in our DFT code, 4 runs (289 atoms): 189 to 1,413 s each on 32 vCPUs (AMD EPYC, Intel Xeon).", "sketches of the reaction's routes from a model of springs: 6 s on 2 vCPUs (AMD EPYC).", "searches for saddles and their ends with a learned potential, and not DFT (289 atoms): 29 s on one shared H100.", "r²SCAN single point in our DFT code, 4 runs (289 atoms): 139 to 227 s each on 16 vCPUs (Intel Xeon).", "r²SCAN relaxation of a reaction's end in our DFT code, 8 runs (289 atoms): 192 to 502 s each on 16 vCPUs (AMD EPYC, Intel Xeon).", "r²SCAN elastic band in our DFT code, 2 runs (289 atoms): 794 to 1,021 s each on 32 vCPUs (AMD EPYC).", "HSE06 relaxation in our DFT code (289 atoms): 484 s on 32 vCPUs (AMD EPYC).", "HSE06 single point with a search for lower states in our DFT code (289 atoms): 1,316 s on 32 vCPUs (AMD EPYC).", "HSE06 relaxation of a reaction's end in our DFT code, 2 runs (289 atoms): 24 to 45 s each on one H100.", "HSE06 elastic band in our DFT code (289 atoms): 185 s on one H100.", "HSE06 single point with a search for lower states in our DFT code, 3 runs (289 atoms): 72 to 73 s each on one H100.", "HISS single point with a search for lower states in our DFT code, 3 runs (289 atoms): 96 to 107 s each on one H100.", "HISS single point with a search for lower states in our DFT code (289 atoms): 1,552 s on 32 vCPUs (AMD EPYC).", "r²SCAN displacements of hydrogen in our DFT code, 3 runs (289 atoms): 335 to 561 s each on 16 vCPUs (AMD EPYC, Intel Xeon)."]}